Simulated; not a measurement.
{"subject": "A step of wet etching: the Ge–Si bond of GeH₂(SiH₃)–SiH₃, attacked in water by HCl, with 3 further water molecules", "context": "The cluster is a free molecule that stands for one site of SiGe, with no lattice to hold it. The etchant is met in hydrochloric acid and the SC-2 clean. Clusters and etchants are crossed systematically, so this needn't be a workable etch, and one step's rate isn't a film's etch rate.", "cluster_smiles": "[SiH3][GeH2:1][SiH3:2]", "etchant_smiles": "[ClH:3]", "numbered_atoms": "1 is the centre, 2 leaves it, and 3 or an atom like it attacks. Protons on N, O, S and halogens are free to move, so the names are of the starting forms.", "total_charge": 0, "method": {"search": "A learned potential (OrbMol-v2), with a correction for the solvent that we fitted to DFT, searched at random for the complexes, intermediates and saddles, with protons passing directly or by way of the other molecules. It kept only paths on which the named etchant breaks the named bond, though a water may bind the centre too, and which leave the cluster's other bonds whole. So an attack by another of the molecules, on another bond or on a capping group may be faster. Most of that search ran on a quicker network that we taught to copy the potential, which then refined the lowest. All structures are closed shells, so no path by way of radicals, or of the solid's own electrons and holes, was searched.", "structures_and_vibrations": "B3LYP-D4 in PySCF, in a C-PCM continuum of water with SMD's radii (but at least 2 Å for metals), then converged the lowest candidates, followed each saddle downhill to both its ends by relaxations in short steps, and gave the vibrations, by differences of its forces. Its basis is def2-SVP on H to F, and def2-TZVP on heavier atoms without the main groups' f functions, with diffuse functions on N, chalcogens and halogens. Every structure, vibration and energy here is from DFT or beyond. ", "energies": "Final energies are single points by PySCF, in the def2-TZVPD basis with density fitting, in SMD's continuum of water at 25 °C, with SMD18's radii for Br and I and at least 2 Å for each metal. Elements past Kr have def2's scalar-relativistic core potentials, and there is no other relativity, no spin–orbit coupling and no counterpoise correction. The second continuum is C-PCM, with 1.2 times the van der Waals radii (1.32 Å for H, and at least 2.4 Å for metals) and no surface tensions. The values in a vacuum are on the same structures. There most ions with two or more negative charges don't bind their last electrons, which only the basis holds in. CCSD(T) is a composite estimate of its basis limit in a vacuum, with ωB97M-V's solvation energy added: Hartree–Fock in quadruple zeta, MP2's correlation extrapolated from triple and quadruple zeta (both by PySCF), and Psi4's DLPNO-CCSD(T) less its local MP2 in triple zeta, with its normal cut-offs, but for a tight one on pairs and looser ones on triples. The bases are jun-cc-pV(n+d)Z for H, B to F and Al to Cl, cc-pwCVnZ for the d block, and aug-cc-pwCVnZ less its highest diffuse shell for the heavier p block, with core potentials from Cu on. The d block's outer cores and the heavier p block's d shells are correlated, and other cores are frozen. On 14 small reactions of ours, the local approximation was 0.014 eV (0.6% of their mean size) from canonical CCSD(T) on average, and at most 0.04 eV (3%), and bound every complex a little too weakly.", "charges_and_bond_orders": "Charges, Wiberg's bond orders (both in intrinsic atomic orbitals) and frontier levels are ωB97M-V's in SMD. Atoms are numbered by their lines in that point's own structure, and angles are in degrees.", "free_energies": "A free energy adds to each method's energy the zero-point and thermal terms of a rigid rotor and harmonic oscillator, with Grimme's free-rotor entropy for soft modes, at 1 mol/L. Each state is the lowest arrangement that was found for it, with no symmetry number or entropy of conformers, so values are for one bond. Changes of conformer and of hydrogen bonds, the moves of protons away from an intermediate's centre or within the reactants' and products' complexes, and a metal's uptake of water are all taken to be fast.", "barriers_and_rates": "The barrier is the largest rise in free energy along the path, from the separate reactants, their complex, or any intermediate that is reached before that rise's top. B3LYP-D4, with estimated thermal terms, judges which minima off the path are so reached. But where such a minimum seemed deep enough to raise the barrier, and its way in lay within about 30 kJ/mol of that top, ωB97M-V at 25 °C settles it for all methods. Every method's barrier is along the path that is lowest by ωB97M-V, which needn't be its own lowest. Rates are Eyring's, with no tunnelling or recrossing. The continuum is that of pure water at 25 °C at every temperature, which is a rough stand-in for a hot or concentrated bath, and its own entropy is counted in the energy. Bringing molecules together costs a gas's entropy here, so a barrier from the separate reactants probably grows too fast with temperature, by roughly 15 kJ/mol in 100 K, and these rates give no reliable activation energy."}, "known_errors": "These calculations missed their check against measurements, in every method. On 31 measured rates of molecules in water, ωB97M-V's barriers are 13 kJ/mol (17%) off on average, which is over a hundredfold in rate. It orders 49 of 53 clearly different pairs of molecules' rates rightly, but its differences are about as far off as the measured ones are large. Against 19 etch rates of Si, Ge and their compounds, each taken as one site's barrier, it's 27 kJ/mol (30%) off, and orders only 16 of 21 clear pairs rightly, so it doesn't predict selectivities. Its 22 activation energies are 30 kJ/mol (51%) too low on average. No molecule tested an oxidation, fluoride's attack on Si, or any bond of Si or Ge but Si–O, and nothing tested HfO₂, ZrO₂, a low-k film or any III–V compound but AlN. For bonds of Ge, ωB97M-V rightly makes SiGe slower than Si in TMAH, but with a barrier 40 kJ/mol (46%) too high. That of Ge in H₂O₂ is 57 (83%) too high, which wrongly makes it slower than Si there, though it really etches far faster. In our own tests, three new searches in place of the one, with an earlier and less thorough way of following them up, moved 102 barriers by 4 kJ/mol (6%) on average, 13 of them by over 10, and by at most 26. Converging and vibrating the structures again in a triple-zeta basis on every atom moved 21 smaller cases' barriers by 1.2 kJ/mol (1.4%) on average, and by at most 4. The forces leave out the grid's response. Adding it, on a finer grid, moved 34 structures' free energies by 0.3 kJ/mol on average (0.4% of a typical barrier), and by at most 3.", "separate_reactants": {"about": "The zero of every level is the cluster alone at 1 mol/L, and the etchant together with its waters at 1 mol/L, each in the continuum. That leaves out the coming together of Cl⁻ and H₃O⁺ from a dilute bath, whose free energy is +22 kJ/mol by ωB97M-V at 1 mol/L, from three waters round each.", "cluster": {"centre": "Ge2", "centre's_charge": 0.05, "centre's_neighbours": [{"atoms": "Ge2–Si3", "group": "SiH₃, which leaves", "length_ang": 2.391, "bond_order": 1.0, "charge": 0.44}, {"atoms": "Ge2–Si1", "group": "SiH₃", "length_ang": 2.391, "bond_order": 1.0, "charge": 0.44, "angle_from_the_leaving_atom": 111}, {"atoms": "Ge2–H7", "group": "H", "length_ang": 1.545, "bond_order": 0.97, "charge": -0.07, "angle_from_the_leaving_atom": 109}, {"atoms": "Ge2–H8", "group": "H", "length_ang": 1.545, "bond_order": 0.97, "charge": -0.07, "angle_from_the_leaving_atom": 109}], "highest_filled_eV": -9.633, "lowest_empty_eV": 1.108}, "etchant_with_its_waters": {"molecules": "Cl⁻ + H₃O⁺ + 2 H₂O", "highest_filled_eV": -9.665}}, "mechanism": "direct: no adduct of the new group was found to lie on the path", "lowest_path_found": [{"point": "the reactants' complex", "molecules": "GeSi₂H₈ + Cl⁻ + H₃O⁺ + 2 H₂O", "free_energy_at_25_C_kJ_per_mol": {"ωB97M-V": 30.6, "PBE0-D3(BJ)": 29.8, "r²SCAN-D4": 31.2, "LC-ωPBE-D3(BJ)": 29.0, "ωB97M-V in C-PCM": 37.6}, "energy_without_thermal_terms_by_ωB97M-V_kJ_per_mol": -20.1, "centre": "Ge2", "centre's_charge": 0.05, "centre's_neighbours": [{"atoms": "Ge2–Si3", "group": "SiH₃, which leaves", "length_ang": 2.391, "bond_order": 1.0, "charge": 0.44}, {"atoms": "Ge2–Si1", "group": "SiH₃", "length_ang": 2.392, "bond_order": 1.0, "charge": 0.43, "angle_from_the_leaving_atom": 111}, {"atoms": "Ge2–H11", "group": "H", "length_ang": 1.541, "bond_order": 0.97, "charge": -0.07, "angle_from_the_leaving_atom": 110}, {"atoms": "Ge2–H12", "group": "H", "length_ang": 1.547, "bond_order": 0.97, "charge": -0.07, "angle_from_the_leaving_atom": 109}]}, {"point": "saddle 1", "what": "Between the two ends of its descents, Ge2–Cl4 forms, Ge2–Si3 breaks and H17 moves from O5 to Si3.", "unstable_mode_per_cm": "521i", "that_mode_mostly_changes": ["Si3–H17", "O5–H17"], "free_energy_at_25_C_kJ_per_mol": {"ωB97M-V": 152.5, "PBE0-D3(BJ)": 151.7, "r²SCAN-D4": 154.5, "LC-ωPBE-D3(BJ)": 159.1, "ωB97M-V in C-PCM": 162.2}, "energy_without_thermal_terms_by_ωB97M-V_kJ_per_mol": 124.2, "centre": "Ge2", "centre's_charge": 0.41, "centre's_neighbours": [{"atoms": "Ge2–Si3", "group": "SiH₃, which leaves", "length_ang": 3.259, "bond_order": 0.15, "charge": -0.09}, {"atoms": "Ge2–Si1", "group": "SiH₃", "length_ang": 2.389, "bond_order": 0.97, "charge": 0.45, "angle_from_the_leaving_atom": 83}, {"atoms": "Ge2–Cl4", "group": "Cl", "length_ang": 2.304, "bond_order": 0.7, "charge": -0.47, "hydrogen_bonds_accepted": 0, "angle_from_the_leaving_atom": 165}, {"atoms": "Ge2–H11", "group": "H", "length_ang": 1.535, "bond_order": 0.93, "charge": -0.07, "angle_from_the_leaving_atom": 66}, {"atoms": "Ge2–H12", "group": "H", "length_ang": 1.531, "bond_order": 0.94, "charge": -0.07, "angle_from_the_leaving_atom": 90}], "other_changing_bonds": [{"atoms": "Si3–H17", "length_ang": 1.997, "bond_order": 0.38}, {"atoms": "O5–H17", "length_ang": 1.132, "bond_order": 0.51}]}, {"point": "the products' complex", "molecules": "GeSiH₅Cl + SiH₄ + 3 H₂O", "free_energy_at_25_C_kJ_per_mol": {"ωB97M-V": -2.8, "PBE0-D3(BJ)": 21.2, "r²SCAN-D4": 19.7, "LC-ωPBE-D3(BJ)": 6.6, "ωB97M-V in C-PCM": 1.6}, "energy_without_thermal_terms_by_ωB97M-V_kJ_per_mol": -37.0, "centre": "Ge2", "centre's_charge": 0.47, "centre's_neighbours": [{"atoms": "Ge2–Si3", "group": "SiH₄, which leaves", "length_ang": 4.43, "bond_order": 0, "charge": 0.57}, {"atoms": "Ge2–Si1", "group": "SiH₃", "length_ang": 2.387, "bond_order": 0.98, "charge": 0.44}, {"atoms": "Ge2–Cl4", "group": "Cl", "length_ang": 2.303, "bond_order": 0.69, "charge": -0.47, "hydrogen_bonds_accepted": 0}, {"atoms": "Ge2–H11", "group": "H", "length_ang": 1.533, "bond_order": 0.94, "charge": -0.08}, {"atoms": "Ge2–H12", "group": "H", "length_ang": 1.533, "bond_order": 0.95, "charge": -0.07}]}], "barrier": {"at_25_C_kJ_per_mol": {"ωB97M-V": 152.5, "PBE0-D3(BJ)": 151.7, "r²SCAN-D4": 154.5, "LC-ωPBE-D3(BJ)": 159.1, "ωB97M-V in C-PCM": 162.2}, "range_over_the_methods_kJ_per_mol": 10.5, "that_range_as_percent_of_ωB97M-V's_barrier": 7, "by_ωB97M-V_it_runs": "from the separate reactants to saddle 1", "its_parts_by_ωB97M-V_kJ_per_mol": {"energy_in_a_vacuum": 112.7, "the_continuum": 11.4, "zero_point_energy": -11.4, "thermal_enthalpy": 7.9, "minus_T_times_entropy": 31.9}, "the_same_rise_by_the_structures'_B3LYP-D4_kJ_per_mol": 158.7}, "rates": [{"celsius": 25, "barrier_by_ωB97M-V_kJ_per_mol": 152.5, "log10_of_the_rate_per_second_with_1_mol_per_L_of_etchant_with_its_parts_together": {"ωB97M-V": -13.9, "PBE0-D3(BJ)": -13.8, "r²SCAN-D4": -14.3, "LC-ωPBE-D3(BJ)": -15.1, "ωB97M-V in C-PCM": -15.6}}, {"celsius": 80, "barrier_by_ωB97M-V_kJ_per_mol": 159.5, "log10_of_the_rate_per_second_with_1_mol_per_L_of_etchant_with_its_parts_together": {"ωB97M-V": -10.7, "PBE0-D3(BJ)": -10.6, "r²SCAN-D4": -11.0, "LC-ωPBE-D3(BJ)": -11.7, "ωB97M-V in C-PCM": -12.2}}], "net_reaction": {"about": "That bond's reaction with the neutral reagent, between separate molecules in the continuum with no explicit water, each at 1 mol/L but for water, which is pure. Against eight measured equilibria, ωB97M-V's net reactions are 28 kJ/mol (109%) too favourable for the four in which HF replaces a borate's OH, and 6 (47%) off on average for the rest.", "smiles": "Cl + [SiH3][GeH2][SiH3] >> [SiH3][GeH2][Cl] + [SiH4]", "free_energy_at_25_C_kJ_per_mol": {"ωB97M-V": -57.5, "PBE0-D3(BJ)": -46.0, "r²SCAN-D4": -50.9, "LC-ωPBE-D3(BJ)": -46.6, "CCSD(T)": -50.8, "ωB97M-V in C-PCM": -52.3}, "energy_without_thermal_terms_by_ωB97M-V_kJ_per_mol": -54.6}, "other_saddles_or_held_points": {"about": "These are the structures' own B3LYP-D4 energies, with no thermal terms, above the reactants' complex. None is on the paths above.", "list": [{"between": ["the products' complex", "an intermediate with the bond broken and nothing in its place"], "is_a_saddle": true, "energy_kJ_per_mol": 121.9, "changing_bonds_ang": ["Ge–Cl 2.93"]}, {"between": ["the products' complex", "a side reaction's product"], "is_a_saddle": true, "energy_kJ_per_mol": 122.4, "changing_bonds_ang": ["Ge–Cl 2.93", "Ge–H 2.02", "Si–O 3.18", "Si–H 1.52"]}, {"between": ["the reactants' complex", "an intermediate with the bond broken and a new group on the centre"], "is_a_saddle": false, "energy_kJ_per_mol": 157.0, "changing_bonds_ang": ["Ge–Si 3.90"]}, {"between": ["the reactants' complex", "an intermediate with the bond broken and nothing in its place"], "is_a_saddle": true, "energy_kJ_per_mol": 157.9, "changing_bonds_ang": ["Ge–Si 2.66", "Si–H 1.77", "Cl–H 1.75"]}, {"between": ["the products' complex", "an intermediate with the bond broken and a new group on the centre"], "is_a_saddle": true, "energy_kJ_per_mol": 158.1, "changing_bonds_ang": ["Si–H 2.21", "O–H 1.32", "O–H 1.04", "O–H 1.12"]}]}, "starts_in_the_search": 9496, "series": ["Ge–SiH₃, with H or SiH₃ on the centre, in which what changes is the number of SiH₃ groups on the centre", "Ge(SiH₃)–SiH₃, with H or OH on the centre, in which what changes is the number of OH groups on the centre", "Ge(SiH₃)–SiH₃, with H or F on the centre, in which what changes is the number of F groups on the centre", "MH₂ with two M′H₃ groups, one of which leaves, in which what changes is the elements M and M′", "GeH₂(SiH₃)–SiH₃ with each etchant"], "structures_ang": {"the separate cluster": ["Si -1.481 -1.152 -0.720", "Ge -0.502 0.791 0.270", "Si 1.864 0.550 0.514", "H -1.223 -2.344 0.131", "H -2.951 -0.991 -0.875", "H -0.888 -1.396 -2.061", "H -0.806 2.025 -0.609", "H -1.141 1.042 1.655", "H 2.465 1.764 1.126", "H 2.170 -0.618 1.382", "H 2.494 0.328 -0.813"], "the reactants' complex": ["Si 0.790 -1.947 1.644", "Ge 0.284 0.382 1.848", "Si -2.076 0.763 1.859", "Cl -1.389 2.225 -1.985", "O 1.418 -0.771 -1.754", "O 1.643 1.718 -1.980", "O -1.081 -0.822 -1.819", "H 0.447 -2.644 2.912", "H 2.234 -2.164 1.365", "H -0.004 -2.561 0.549", "H 0.949 1.174 0.706", "H 0.884 0.905 3.174", "H -2.397 2.211 1.773", "H -2.653 0.231 3.123", "H -2.722 0.056 0.724", "H 0.365 -0.874 -1.772", "H 1.593 0.265 -1.852", "H 1.784 -1.219 -2.537", "H 0.682 1.983 -1.976", "H 2.014 2.096 -1.166", "H -1.477 -1.160 -1.000", "H -1.288 0.153 -1.837"], "saddle 1": ["Si -1.288 1.830 -0.089", "Ge -0.195 0.985 -2.038", "Si -1.255 -1.886 -0.916", "Cl 0.117 2.925 -3.240", "O 1.323 -1.046 0.586", "O 0.513 -1.503 3.040", "O 2.150 1.454 0.612", "H -2.744 1.873 -0.377", "H -0.805 3.212 0.158", "H -1.044 0.995 1.109", "H -1.044 0.197 -3.044", "H 1.249 0.482 -1.950", "H -1.232 -2.613 -2.238", "H -2.599 -1.199 -0.979", "H -1.572 -3.022 0.034", "H -0.340 -1.065 3.198", "H 0.411 -1.180 -0.070", "H 1.017 -1.228 1.533", "H 0.337 -2.446 3.192", "H 2.440 1.756 -0.264", "H 1.635 -0.085 0.558", "H 2.926 1.563 1.185"], "the products' complex": ["Si 0.474 1.745 -0.769", "Ge 1.611 0.560 0.962", "Si -2.686 0.918 1.978", "Cl 0.813 1.552 2.882", "O -1.157 -2.146 -0.400", "O 0.687 -2.021 -2.441", "O 2.618 -0.642 -1.106", "H -0.368 0.808 -1.549", "H -0.376 2.813 -0.189", "H 1.487 2.359 -1.665", "H 1.211 -0.892 1.249", "H 3.107 0.834 1.155", "H -4.077 0.632 1.541", "H -2.460 0.298 3.305", "H -1.748 0.342 0.986", "H -2.498 2.385 2.062", "H -1.908 -1.557 -0.574", "H -0.702 -1.730 0.350", "H 0.945 -2.930 -2.656", "H -0.007 -2.107 -1.742", "H 3.081 -0.072 -1.738", "H 1.954 -1.148 -1.642"]}, "run_times": ["search by a learned potential (OrbMol-v2) plus a model of solvation, 3 runs (11 to 22 atoms): 19 to 1,225 s each on 16 vCPUs (AMD EPYC).", "convergence of saddles, with the descents to their ends, by B3LYP-D4 in C-PCM water, in PySCF, 8 runs (22 atoms): 262 to 1,228 s each on 8 vCPUs (AMD EPYC, Intel Xeon).", "relaxation of the lowest candidates by B3LYP-D4 in C-PCM water, in PySCF, 2 runs (22 atoms): 331 to 357 s each on 8 vCPUs (Intel Xeon).", "vibrations by B3LYP-D4 in C-PCM water, in PySCF, 3 runs (22 atoms): 334 to 562 s each on 16 vCPUs (AMD EPYC).", "def2-TZVPD single points in PySCF, in four functionals in SMD water, and in ωB97M-V also in C-PCM and a vacuum, 11 runs (2 to 22 atoms): 9 to 545 s each on 4 vCPUs (AMD EPYC, Intel Xeon).", "relaxation of the lowest candidates by B3LYP-D4 in C-PCM water, in PySCF, 5 runs (2 to 11 atoms): 15 to 324 s each on 4 vCPUs (AMD EPYC).", "vibrations by B3LYP-D4 in C-PCM water, in PySCF, 5 runs (2 to 11 atoms): 7 to 170 s each on 4 vCPUs (AMD EPYC).", "search by a learned potential (OrbMol-v2) plus a model of solvation, 3 runs (2 to 8 atoms): 9 to 19 s each on 4 vCPUs (AMD EPYC)."]}